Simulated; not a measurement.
{"material": "amorphous Al₅₄Ba₂₅Si₁₆Sr₅ oxide", "nominal_atomic_percent": {"Al": 22.22, "Ba": 10.29, "O": 58.85, "Si": 6.58, "Sr": 2.06}, "how_its_cells_were_made": "The learned potential PET-MAD-S 1.6 cooled 6 melts of about 99 atoms (starting temperature 3300 to 4200 K) at 73 to 93 K/ps, with its pressure corrected to DFT's, to 45% of their starting temperature, and then to 300 K in a few ps. VASP, in r²SCAN+rVV10 without spin, then relaxed each glass's atoms and volume at 0 K. Springs kept the hot anions from pairing. So fast a quench leaves more disorder than a real glass has, and the composition may really crystallise or unmix.", "cell": "Number 5 of 6. One cell's values scatter about the glass's.", "atoms_in_the_cell": {"Al": 22, "Ba": 10, "O": 59, "Si": 7, "Sr": 2}, "structure": {"method": "A learned potential's quench, last relaxed in r²SCAN+rVV10 by our DFT code.", "cubic_cell_side_angstrom": 11.466, "positions_angstrom": {"Al": [[0.63, 8.03, 3.6], [0.28, 9.53, 0.57], [2.43, 3.14, 7.96], [5.05, 5.9, 4.65], [5.71, 11.32, 4.98], [5.23, 7.35, 10.18], [10.43, 10.82, 7.86], [10.97, 5.18, 6.12], [1.32, 8.03, 6.07], [10.13, 8.0, 6.42], [3.81, 8.8, 3.69], [4.37, 6.43, 1.71], [9.58, 9.12, 1.8], [1.34, 2.99, 4.88], [9.82, 2.76, 4.47], [8.34, 0.77, 6.29], [10.9, 3.94, 8.87], [1.95, 10.64, 7.64], [7.73, 1.61, 3.32], [5.76, 3.92, 2.71], [3.14, 8.94, 0.53], [2.98, 1.04, 5.52]], "Ba": [[9.76, 1.1, 0.59], [8.22, 9.01, 9.76], [1.23, 6.8, 9.36], [7.15, 4.39, 10.88], [5.52, 1.62, 8.18], [11.41, 11.28, 3.9], [5.08, 0.56, 1.2], [7.77, 4.71, 6.47], [7.7, 9.09, 4.29], [8.85, 5.55, 2.71]], "O": [[9.33, 4.15, 0.69], [6.56, 0.28, 3.49], [9.19, 10.58, 2.64], [2.19, 8.47, 4.4], [2.11, 11.12, 5.97], [0.69, 6.3, 3.53], [3.56, 9.46, 2.13], [1.83, 8.9, 7.5], [0.17, 2.88, 0.14], [4.67, 1.05, 5.62], [0.57, 11.25, 8.46], [10.08, 4.62, 7.5], [8.51, 7.87, 2.26], [10.21, 2.39, 9.24], [3.55, 5.02, 4.69], [11.28, 8.65, 5.1], [6.85, 6.87, 10.24], [4.31, 7.54, 0.26], [4.7, 7.2, 3.42], [5.69, 11.4, 10.09], [1.18, 4.62, 5.68], [10.83, 5.08, 10.23], [9.23, 11.45, 9.04], [7.78, 1.94, 10.22], [4.3, 3.04, 2.96], [9.86, 11.4, 6.28], [4.26, 6.48, 8.92], [10.05, 9.24, 0.09], [3.53, 10.34, 11.02], [2.59, 6.81, 6.4], [5.31, 6.26, 6.43], [5.89, 4.38, 8.3], [4.91, 9.69, 4.77], [1.64, 3.79, 3.04], [2.81, 1.82, 1.26], [6.34, 4.88, 4.1], [11.46, 6.81, 6.69], [3.25, 2.19, 9.08], [9.45, 2.0, 2.94], [3.44, 4.6, 7.28], [8.21, 2.08, 5.04], [8.14, 1.92, 7.61], [11.38, 8.85, 2.27], [5.14, 8.93, 9.38], [1.56, 8.48, 11.44], [11.32, 2.18, 5.0], [9.95, 4.49, 4.81], [0.18, 5.27, 1.28], [0.51, 11.2, 0.78], [2.31, 2.46, 6.32], [6.99, 11.12, 6.18], [3.62, 10.76, 8.37], [8.72, 7.24, 5.81], [2.31, 1.66, 3.94], [10.08, 9.06, 7.81], [6.91, 2.72, 2.22], [5.53, 5.17, 1.48], [2.72, 5.9, 1.81], [1.12, 4.08, 8.5]], "Si": [[2.81, 2.58, 2.63], [4.81, 5.43, 7.81], [4.49, 10.41, 9.72], [2.64, 5.3, 5.96], [10.86, 4.27, 0.21], [8.82, 1.59, 9.06], [1.34, 5.34, 2.4]], "Sr": [[1.61, 1.21, 10.67], [4.3, 8.63, 7.06]]}}, "density": {"method": "The volume that VASP's r²SCAN+rVV10 gave after the learned potential's quench.", "known_error": "It was 4% from the measured density (root mean square) in 45 oxide glasses and dense films.", "g_per_cm3": 3.62}, "thermal_conductivity": {"method": "Calculated by the harmonic theory of Allen and Feldman, in r²SCAN+rVV10 without spin, by our plane-wave PAW DFT code. That relaxed the cell's atoms again at its volume, to 0.003 eV/Å, and found its force constants by perturbation theory, at 500 eV and Γ. They were interpolated to 4×4×4 wavevectors, with the long-ranged forces of the Born charges. A mode's diffusivity sums its couplings to the others by the heat flux, and we gave that sum's delta function a Gaussian's standard deviation of 1.2 meV, which is four spacings of the lower half of the modes. The modes have Bose–Einstein statistics, and the structure is frozen at every temperature. Anharmonicity, the long free paths of sound waves, any electrons' heat and a film's interfaces are left out.", "known_error": "It usually reads low, and it failed its check on films. For about 55 bulk oxide glasses at room temperature, it gave a median 0.8 of the measured value, and 0.65 to 1.1 for eight in ten. About a quarter of those were measured as diffusivities, which we multiplied by our own heat capacities. For 19 oxide and nitride films the median was 0.8 too, but that range was 0.5 to 1.6, and it predicted the changes between one laboratory's films no better than assuming none. In–Zn and In–Ga–Zn oxides read 0.45 to 0.75, and no oxide of Hf or Zr could be checked. Other temperatures are nearly unchecked, and the cold values can be much lower still, as Si₃N₄'s was at 100 K.", "at_300_k_w_per_m_k": 0.648, "along_x_y_and_z_at_300_k_w_per_m_k": [0.659, 0.649, 0.635], "by_temperature_w_per_m_k": {"100 K": 0.336, "150 K": 0.459, "200 K": 0.544, "250 K": 0.604, "300 K": 0.648, "400 K": 0.704, "500 K": 0.736, "600 K": 0.756}}, "dielectric_response": {"method": "Perturbation theory in r²SCAN+rVV10 by our DFT code, on a shifted 2×2×2 mesh, with the ions' part from the harmonic modes at Γ. One soft mode can dominate that part in a cell.", "known_error": "These weren't themselves checked against measurements. In 356 oxide cells both constants were a median 2% above those of a method in VASP, whose static constant erred by about 25% against measured oxides. That one was 1.6 to 1.8 times too high for five of nine films with much La or Zr, and only 0.4 to 0.6 of the four highest measured constants, those of Nb₂O₅, SrTa₂O₆, LaLuO₃ and a bismuth borate.", "electronic_dielectric_constant": 2.73, "static_dielectric_constant": 8.98, "mean_born_charges_e": {"Al": 2.54, "Ba": 2.59, "O": -1.83, "Si": 3.05, "Sr": 2.46}}, "run_times": ["r²SCAN+rVV10 relaxation, perturbation theory with a field and Allen–Feldman sums in our DFT code (100 atoms): 522 s on 16 vCPUs (AMD EPYC)."]}